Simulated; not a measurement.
{"formula": "TlCoCl3", "space_group": "Pbca", "property": "band gap", "method": {"name": "HSE06, without phonons or spin–orbit coupling, but for the values that name the coupling", "program": "dft", "known_error": "In our tests on 44 magnetic insulators of 3d metals, HSE06 missed the measured gap, mostly an edge of absorption, by 0.7 eV on average, and was usually too wide."}, "notes": ["HSE06's band edges were sought on its k-mesh, at points where the ground state's bands lie at or near their edges, and where its own levels pointed to a narrower gap. So a place that symmetry doesn't fix is usually taken from those bands, and is only rough.", "Excitations within a partly filled d shell can absorb light far below this gap.", "That is with the moments along c, and is only an estimate, since a magnet's band edges may be other states in the two methods.", "Coordinates of k are in the reciprocal axes of the conventional cell.", "The remaining notes are on the crystal's structure and ground state.", "r²SCAN+U can choose the wrong magnetic order, or give one to a crystal that really has none."], "values": {"band_gap_eV": 4.16, "gap_type": "indirect, but nearly direct", "valence_top_at": "near k = (0.07, 0.17, 0.5)", "conduction_bottom_at": "near k = (0.31, 0, 0)", "least_direct_gap_eV": 4.18, "least_direct_gap_at": "near k = (0.11, 0.08, 0.48)", "band_gap_with_spin_orbit_eV": 4.15, "sizes_of_the_largest_moments_within_atomic_spheres_μB": {"Co": 2.67}}, "structure": {"cell": {"a": 6.058, "b": 13.745, "c": 11.994}, "sites": [["Tl", "8c", 0.2437, 0.1272, 0.0823], ["Co", "8c", 0.0647, 0.6227, 0.7497], ["Cl", "8c", 0.1828, 0.0009, 0.8285], ["Cl", "8c", 0.1832, 0.1223, 0.5888], ["Cl", "8c", 0.1835, 0.2452, 0.8279]], "relaxed_in": "r²SCAN+U (U = 2.3 eV on Co)", "starting_structure": "a calculated one from the Materials Project"}, "ground_state": {"method": "r²SCAN+U", "program": "dft", "energy_above_hull_meV_per_atom": 0, "band_gap_eV": 3.17, "band_gap_with_spin_orbit_eV": 3.16, "magnetic_order": "antiferromagnetic"}, "notes_on_the_results": {"notes": ["The gap with spin–orbit coupling is HSE06's, less the 0.01 eV that the coupling takes from the gap in r²SCAN+U on this structure."]}, "run_times": {"this_property": ["HSE06 single point with band energies (40 atoms, 6 k-points, bands at 9 k-points, spin-polarised): 94 s on 32 vCPUs (AMD EPYC)."]}}